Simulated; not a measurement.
{"formula": "YNiSn4", "space_group": "Cmmm", "property": "optical response and colour of a metal", "method": {"name": "r²SCAN", "program": "dft", "known_error": "In our tests on 21 metals, its reflectance near 633 nm missed the measured one by 4 percentage points in the median, but by 19 to 28 in copper, TiN and AuAl₂, and in an earlier test by 38 in VN."}, "notes": ["The spectrum is that of independent particles, without local fields or spin–orbit coupling. The free electrons' damping isn't calculated, but taken as 0.1 eV. The transitions between bands are smeared by 0.1 eV, and their lifetimes, which would smooth peaks and dips, are left out.", "A reflectance is a flat surface's at normal incidence, and the colour is that of its mirror reflection in daylight. They and ε are means over polarisations. The film is free-standing and has that mean ε, and the sunlight is AM1.5G. The sphere is far smaller than the wavelength, and a value for a range is a mean over photon energy.", "The lowest plasmon is taken as the first energy at which ε₁ rises through zero with an ε₂ under 2, or under 5 if that zero is sharp. The strongest peak of energy loss can lie far higher. Over 8 eV ε₁ often grazes zero, so the plasmon can be many eV wide, and another zero could have counted. Its energy hasn't been tested against measurement.", "The remaining notes are on the crystal's structure and ground state.", "r²SCAN puts grey tin, the reference for Sn, about 0.1 eV per atom too far below white tin, the metal (against the real difference in Mehl et al., arXiv:2010.07168). So a metal's formation energy can be about 0.1 eV too high for each Sn atom, as our fit to measured intermetallics also finds, with a wide scatter. That changes its energy above the hull only where elemental Sn is a competing phase."], "values": {"unscreened_plasma_energy_of_free_electrons_eV": 4.16, "least_unscreened_plasma_energy_over_polarisations_eV": 2.34, "polarisation_of_plasmon_and_onset": "along a", "lowest_plasmon_eV": 14.19, "interband_onset_eV": null, "reflectance_percent": {"450 nm": 56, "550 nm": 59, "633 nm": 62, "650 nm": 62}, "permittivity_at_633_nm": {"ε1": -5.8, "ε2": 24}, "interband_ε2": {"0.5 eV": 80, "0.75 eV": 48, "1 eV": 44, "1.25 eV": 36, "1.5 eV": 31, "2 eV": 23, "3 eV": 17, "5 eV": 7.5}, "plasmonic_quality_−ε1/ε2_at_633_nm": 0.24, "colour_CIELAB": {"L*": 81, "a*": 2, "b*": 3, "C*": 3}, "sunlight_absorbed_by_an_opaque_piece_percent": 36, "daylight_through_a_10_nm_film_percent": 20, "width_of_hyperbolic_range_eV": 0.0, "absorption_of_a_small_sphere_in_water_um2_per_um3": {"400 to 700 nm": 14, "700 to 1350 nm": 3.9}, "mean_interband_ε2_from_800_to_2500_nm": 44}, "structure": {"cell": {"a": 4.373, "b": 28.833, "c": 4.426}, "sites": [["Y", "4i", 0, 0.3093, 0], ["Ni", "4j", 0, 0.0511, 0.5], ["Sn", "2a", 0, 0, 0], ["Sn", "2c", 0.5, 0, 0.5], ["Sn", "4i", 0, 0.1067, 0], ["Sn", "4j", 0, 0.2157, 0.5], ["Sn", "4j", 0, 0.3928, 0.5]], "relaxed_in": "r²SCAN", "starting_structure": "a calculated one from the Alexandria database"}, "ground_state": {"method": "r²SCAN", "program": "dft", "energy_above_hull_meV_per_atom": 55, "magnetic_order": "none"}, "notes_on_the_results": {"notes": ["The free electrons' plasma energy is 4.16 eV (5.1 along a, 2.3 along b and 4.6 along c). The plasmon is given for light polarised along a, where the crystal conducts best. With the transitions between bands, the lowest plasmon lies at 14.19 eV, where that polarisation's ε₁ rises through zero and ε₂, with the free electrons' part, is 0.30.", "For light polarised along a, the ε₂ of the transitions between bands is already over 1 at 0.3 eV, the lowest energy that is looked at, so no onset is given. A clear window, in which it stays under 1 just above the plasmon, is looked for only where the plasmon lies under 5 eV.", "The absorption of a small sphere of it in water has no strong, clear peak between 0.5 and 5 eV, but rises to 67 μm² per μm³ by 5 eV. The sphere's plasmon needs ε₁ near −3.5 and a small ε₂.", "From 0.53 eV to 1.77 eV, ε₁ is negative for one polarisation and positive for another. But to count as hyperbolic it has to be larger in size than ε₂ in both, and no such range is 0.05 eV wide. Within that stretch it comes nearest at 0.84 eV, where ε is −33 + 47i along a, 20 + 39i along b and −28 + 54i along c."]}, "run_times": {"this_property": ["r²SCAN single point with independent-particle optics (12 atoms, 200 k-points, 185 bands, k·p interpolation between the k-points): 3.4 min on 4 vCPUs (Intel Xeon)."]}}